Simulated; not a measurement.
{"formula": "Li3Sr2PaSe6", "space_group": "C2/m", "property": "orbital make-up of the electronic states", "method": {"name": "r²SCAN+rVV10, with Löwdin's projections of the states", "program": "our DFT code", "known_error": "In our tests on 61 crystals, our DFT code and VASP agreed within 0.05 eV on a centre and 1 point on a share nine times in ten, but another choice of orbitals often changes a share by 10 to 60% of itself, and typically moves a centre by 0.1 eV, or by 0.3 for an early metal's d and 0.7 for a metal's p."}, "notes": ["Our DFT code projects the states on free atoms' orbitals, made orthogonal by Löwdin's method, and our own script averages over energy, so counts and shares are approximate.", "A shell's centre is the mean energy of the middle 80% of its filled states, over all its element's atoms, and its marks are the means around their 10% and 90% points. Its count includes its share of the bonds, so a formally empty shell has one too.", "Energies are from the valence-band top, and states are counted down to −12 eV, or −17 for Pa 6d and Se 4p. A shell may have gaps between its marks, so its centre is a mean and needn't be a level. Weight in a distant band can pull a mark far out, and the centre too.", "In reality the 5f states of Pa are much changed by spin–orbit coupling and by correlation, which are left out, so their figures are only a rough guide.", "The shares of the highest filled and the lowest empty state are means over any states that are degenerate with them. Those within 0.3 eV can differ, since a flatter band nearby can outweigh that state.", "The rest of the states lies in shells that aren't named, such as most elements' outer s, or in no orbital, as between the atoms. Most metals' empty p shells aren't projected on, so their neighbours' counts and shares take in part of that weight.", "The empty d shell of Sr is projected on for the shares, and not for the counts.", "The d shells of Sr and Pa are wide enough to take in part of the neighbours' states, so their weight in the filled states can be too high.", "These states are calculated without spin–orbit coupling, which would split Se 4p.", "The remaining notes are on the crystal's structure and ground state.", "Few compounds of Pa have been made, so a missing competing phase is likelier than usual.", "The gap in r²SCAN+rVV10 is typically 20 to 30% too narrow, by our tests.", "With spin–orbit coupling a gap in r²SCAN+rVV10 is usually too narrow, so it needn't be nearer the real one than the gap without."], "structure": {"cell": {"a": 7.309, "b": 12.975, "c": 6.817, "beta": 109.74}, "sites": [["Li", "2a", 0, 0, 0], ["Li", "4g", 0, 0.3631, 0], ["Sr", "4h", 0, 0.1706, 0.5], ["Pa", "2d", 0, 0.5, 0.5], ["Se", "4i", 0.2655, 0, 0.7475], ["Se", "8j", 0.2326, 0.3497, 0.7608]], "relaxed_in": "r²SCAN+rVV10", "starting_structure": "a calculated one from the Alexandria database"}, "values": {"filled_shells": {"Pa 6d": {"electrons_per_atom": 2.8, "centre_eV": null, "lower_mark_eV": null, "upper_mark_eV": -1.3}, "Pa 5f": {"electrons_per_atom": 1.7, "centre_eV": -0.79, "lower_mark_eV": -2.4, "upper_mark_eV": -0.3}, "Se 4p": {"electrons_per_atom": 4.9, "centre_eV": -1.39, "lower_mark_eV": -2.6, "upper_mark_eV": -0.4}}, "shares_within_0.3_eV_of_the_valence_band_top_percent": {"Se 4p": 86, "Pa 5f": 8, "Sr 4d": 3, "Pa 6d": 1, "the rest": 2}, "shares_within_0.3_eV_of_the_conduction_band_bottom_percent": {"Pa 5f": 95, "Sr 4d": 2, "Se 4p": 2, "the rest": 1}, "shares_of_the_highest_filled_state_percent": {"Se 4p": 98, "the rest": 2}, "shares_of_the_lowest_empty_state_percent": {"Pa 5f": 96, "Sr 4d": 3, "the rest": 1}}, "ground_state": {"method": "r²SCAN+rVV10", "program": "our DFT code", "energy_above_hull_meV_per_atom": 21, "magnetic_order": "none"}, "notes_on_the_results": {"notes": ["Part of Pa 6d lies far down, among the s bands, which pull its lower mark down to −11.5 eV, and can pull its centre too, which comes out at −3.50 eV, so neither is given as a value."]}, "run_times": {"this_property": ["Our DFT code, r²SCAN+rVV10 single point with density of states, 2 runs (12 atoms, 4×4×4 k-mesh, 9×9×9 k-mesh for the density of states): 25 s each on 16 vCPUs (AMD EPYC).", "Of these, the runs added for the analysis of the shells (methods run: r²SCAN+rVV10) used 6.7 vCPU-minutes.", "Of these, the runs added for the analysis of the band edges (methods run: r²SCAN+rVV10) used 6.7 vCPU-minutes.", "A calculation may also rest on runs that weren't added for it."]}}